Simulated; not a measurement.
{"formula": "Mg2Ir2P", "space_group": "P4/mbm", "property": "orbital make-up of the electronic states", "method": {"name": "r²SCAN, with Löwdin's projections of the states", "program": "our DFT code", "known_error": "In our tests on 61 crystals, our DFT code and VASP agreed within 0.05 eV on a centre and 1 point on a share nine times in ten, but another choice of orbitals often changes a share by 10 to 60% of itself, and typically moves a centre by 0.1 eV, or by 0.3 for an early metal's d and 0.7 for a metal's p."}, "notes": ["Our DFT code projects the states on free atoms' orbitals, made orthogonal by Löwdin's method, and our own script averages over energy, so counts and shares are approximate.", "A shell's centre is the mean energy of the middle 80% of its filled states, over all its element's atoms, and its marks are the means around their 10% and 90% points. Its count includes its share of the bonds, so a formally empty shell has one too.", "Energies are from the Fermi level, and states are counted down to −12 eV, or −17 for P 3p. A shell may have gaps between its marks, so its centre is a mean and needn't be a level. Weight in a distant band can pull a mark far out, and the centre too.", "Densities of states are of both spins, and are converged to about 5%, except beside narrow peaks and in dips. Those at the Fermi level are averaged over about 0.1 eV, so beside a steep edge they take in its tail.", "The rest of the states lies in shells that aren't named, such as most elements' outer s, or in no orbital, as between the atoms. Most metals' empty p shells aren't projected on, so their neighbours' counts and shares take in part of that weight.", "These states are calculated without spin–orbit coupling, which would split Ir 5d."], "values": {"filled_shells": {"Ir 5d": {"electrons_per_atom": 8.3, "centre_eV": -3.68, "lower_mark_eV": -6.0, "upper_mark_eV": -1.5}, "P 3p": {"electrons_per_atom": 3.7, "centre_eV": -6.08, "lower_mark_eV": -8.2, "upper_mark_eV": -1.9}}, "states_at_the_fermi_level_per_eV_per_atom": 0.47, "mean_states_per_eV_per_atom_in_ranges_from_the_fermi_level": {"−1.5 to 0 eV": 0.33, "−0.3 to 0 eV": 0.48, "0 to 0.3 eV": 0.51, "0 to 1.5 eV": 0.42}, "shares_at_the_fermi_level_percent": {"Ir 5d": 55, "P 3p": 17, "the rest": 28}, "states_at_the_fermi_level_per_eV_per_atom_of_its_element": {"Ir 5d": 0.65, "P 3p": 0.4}}, "structure": {"cell": {"a": 6.062, "c": 4.356}, "sites": [["Mg", "4g", 0.1623, 0.6623, 0], ["Ir", "4h", 0.3446, 0.8446, 0.5], ["P", "2b", 0, 0, 0.5]], "relaxed_in": "r²SCAN", "starting_structure": "a calculated one from the Alexandria database"}, "ground_state": {"method": "r²SCAN", "program": "our DFT code", "energy_above_hull_meV_per_atom": 116, "magnetic_order": "none"}, "notes_on_the_results": {"notes": ["Within 1.5 eV of the Fermi level the density of states, per eV and atom and averaged over about 0.1 eV, is highest (0.57) at −0.35 eV. Within 1.5 eV of the Fermi level it is lowest (0.18) at −1.35 eV."]}, "run_times": {"this_property": ["Our DFT code, r²SCAN single point with density of states (10 atoms, 288 k-points, 1,815-point k-mesh for the density of states): 9 s on 16 vCPUs (AMD EPYC)."]}}